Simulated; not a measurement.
{"formula": "NbNi6Cu", "space_group": "P-6m2", "property": "optical response and colour of a metal", "method": {"name": "r²SCAN", "program": "dft", "known_error": "In our tests on 21 metals, its reflectance near 633 nm missed the measured one by 4 percentage points in the median, but by 19 to 28 in copper, TiN and AuAl₂, and in an earlier test by 38 in VN."}, "notes": ["The spectrum is that of independent particles, without local fields or spin–orbit coupling. The free electrons' damping isn't calculated, but taken as 0.1 eV. The transitions between bands are smeared by 0.1 eV, and their lifetimes, which would smooth peaks and dips, are left out.", "A reflectance is a flat surface's at normal incidence, and the colour is that of its mirror reflection in daylight. They and ε are means over polarisations. The film is free-standing and has that mean ε, and the sunlight is AM1.5G. The sphere is far smaller than the wavelength, and a value for a range is a mean over photon energy. The dip is the lowest clear local minimum from 390 to 750 nm, and its place is only rough.", "The lowest plasmon is taken as the first energy at which ε₁ rises through zero with an ε₂ under 2, or under 5 if that zero is sharp. The strongest peak of energy loss can lie far higher. Over 8 eV ε₁ often grazes zero, so the plasmon can be many eV wide, and another zero could have counted. Its energy hasn't been tested against measurement."], "values": {"unscreened_plasma_energy_of_free_electrons_eV": 2.49, "polarisation_of_plasmon_and_onset": "none, as they are those of the mean ε", "lowest_plasmon_eV": 14.64, "interband_onset_eV": null, "reflectance_percent": {"450 nm": 62, "550 nm": 62, "633 nm": 61, "650 nm": 61}, "permittivity_at_633_nm": {"ε1": -0.91, "ε2": 31}, "dip_in_reflectance": {"wavelength_nm": 510, "reflectance_percent": 59}, "interband_ε2": {"0.5 eV": 131, "0.75 eV": 77, "1 eV": 54, "1.25 eV": 44, "1.5 eV": 39, "2 eV": 31, "3 eV": 21, "5 eV": 9.3}, "plasmonic_quality_−ε1/ε2_at_633_nm": 0.03, "colour_CIELAB": {"L*": 83, "a*": 0, "b*": 0, "C*": 0}, "sunlight_absorbed_by_an_opaque_piece_percent": 35, "daylight_through_a_10_nm_film_percent": 15, "width_of_hyperbolic_range_eV": 0.0, "absorption_of_a_small_sphere_in_water_um2_per_um3": {"400 to 700 nm": 10, "700 to 1350 nm": 3.5}, "mean_interband_ε2_from_800_to_2500_nm": 62}, "structure": {"cell": {"a": 5.084, "c": 4.066}, "sites": [["Nb", "1a", 0, 0, 0], ["Ni", "3j", 0.4998, 0.5002, 0], ["Ni", "3k", 0.8272, 0.1728, 0.5], ["Cu", "1d", "1/3", "2/3", 0.5]], "relaxed_in": "r²SCAN", "starting_structure": "a calculated one from the Alexandria database"}, "ground_state": {"method": "r²SCAN", "program": "dft", "energy_above_hull_meV_per_atom": 77, "magnetic_order": "none"}, "notes_on_the_results": {"notes": ["The mean ε₁ first rises through zero at 0.14 eV, but with an ε₂ of 246 that is too damped to count as a plasmon. The lowest zero that is sharp, or has little loss, is the plasmon at 14.64 eV.", "The mean ε₂ of the transitions between bands is already over 1 at 0.3 eV, the lowest energy that is looked at, so no onset is given. A clear window, in which it stays under 1 just above the plasmon, is looked for only where the plasmon lies under 5 eV.", "At 633 nm, depending on the polarisation, it reflects 62% across c and 59% along c, a contrast of 2 points by the unrounded values.", "The absorption of a small sphere of it in water has no strong, clear peak between 0.5 and 5 eV, but rises to 58 μm² per μm³ by 5 eV. The sphere's plasmon needs ε₁ near −3.5 and a small ε₂.", "From 1.31 eV to 1.62 eV, ε₁ is negative for one polarisation and positive for another, and that is the widest of several such stretches. But to count as hyperbolic it has to be larger in size than ε₂ in both, and no such range is 0.05 eV wide. Within that stretch it comes nearest at 1.44 eV, where ε is 7.3 + 40i across c and −11 + 33i along c."]}, "run_times": {"this_property": ["r²SCAN single point with independent-particle optics (8 atoms, 891 k-points, 137 bands, k·p interpolation between the k-points): 4.5 min on 4 vCPUs (Intel Xeon)."]}}